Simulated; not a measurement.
{"series": "TiI4* → TiI3* + I*, on the clean faces of conductors", "what_changes": "the face", "about": "These values are gathered from the members' own records, and the series may have further members that aren't given here. A pair of members is compared in the methods that have both. The methods disagree on it if two put it in opposite orders, each by more than any stated margin, and it's otherwise too close to tell if one is within that margin. Signs are counted likewise. A percentage is null where the mean size is within the margin. Agreement between methods doesn't show that they're right.", "quantities": [{"quantity": "the reaction's energy, in eV", "methods_and_checks": ["Plane-wave PAW DFT. rev-vdW-DF2 made the structures and vibrations, from starts that learned potentials proposed, and r²SCAN+rVV10, optB88-vdW and RPBE are single points on those structures. optB88-vdW is close kin to rev-vdW-DF2, so their agreement shows little, and RPBE has no dispersion, so it binds large fragments too weakly. A star marks what is adsorbed. Each fragment is alone in its cell on a clean face, where a film that grows is crowded and rough. Energies are electronic, with no zero-point energy unless they say so. Against 9 binding energies of H, O and small molecules on Ru, Rh and Ir, derived from measurements, the mean absolute error was 0.33 eV (29% of the mean size) in rev-vdW-DF2, 0.49 (43%) in r²SCAN+rVV10, 0.33 (29%) in optB88-vdW and 0.29 (25%) in RPBE. In rev-vdW-DF2, all of them were too strong. RPBE's error is mostly that of NH₃ and two alkanes, which it binds too weakly or not at all. In rev-vdW-DF2, 7 differences between them of over 0.2 eV (0.61 on average) were 25% off, and 100% had the right sign. So rev-vdW-DF2 missed our pass mark (0.2 eV and 25%, with differences under 50% off and 85% right in sign). Trends between faces are barely tested. No measured case had a halogen, a precursor or a large ligand, or was on Mo or a compound. In all 26 whole reactions that were checked against tabulated enthalpies (of metal halides, carbonyls and RuO₄), all four methods put the way from the gaseous precursor to the film too far uphill, by a mean 1.6 to 1.9 eV a molecule (47% to 57% of the mean size). Their spread doesn't show this error, and how it's shared among the steps is unknown."], "members": [{"member": "Al₃Ti(110)", "note": "TiI4* has a moment in r²SCAN+rVV10 that differs from rev-vdW-DF2's by over 2 μB, so that energy may include the slab's own magnetism.", "rev-vdW-DF2": -0.1, "r²SCAN+rVV10": -0.06, "optB88-vdW": -0.08, "RPBE": -0.22}, {"member": "C49-TiSi₂(021)", "note": "TiI4* moves an atom of the slab by 1.38 Å, so it doesn't simply lie on the face as that was cut.", "rev-vdW-DF2": -0.66, "r²SCAN+rVV10": -0.62, "optB88-vdW": -0.51, "RPBE": -0.58}, {"member": "C54-TiSi₂(111)", "rev-vdW-DF2": -0.67, "r²SCAN+rVV10": -0.77, "optB88-vdW": -0.58, "RPBE": -0.59}, {"member": "C54-TiSi₂(131)", "rev-vdW-DF2": -0.58, "r²SCAN+rVV10": -0.61, "optB88-vdW": -0.66, "RPBE": -0.87}, {"member": "TiN(100)", "note": "TiI4* is taken as it lands from the gas, with no full bond from its Ti to the slab. A form with one may be much lower, and may be the one in which it lands on another face. ", "rev-vdW-DF2": -1.39, "r²SCAN+rVV10": -1.43, "optB88-vdW": -1.34, "RPBE": -0.9}, {"member": "TiSi(210)", "rev-vdW-DF2": -0.17, "r²SCAN+rVV10": -0.25, "optB88-vdW": -0.19, "RPBE": -0.34}, {"member": "Ti₅Si₃(0001)", "note": "TiI4* has no spin in r²SCAN+rVV10, which would make the slab a stronger magnet. Its energy includes rev-vdW-DF2's change with spin less the clean slab's, of -0.01 eV. TiI4* had the program's warning on its electronic state: unconfirmed state. TiI3* has no spin in r²SCAN+rVV10, which would make the slab a stronger magnet. Its energy includes rev-vdW-DF2's change with spin less the clean slab's, of -0.06 eV. I* has no spin in r²SCAN+rVV10, which would make the slab a stronger magnet. Its energy includes rev-vdW-DF2's change with spin less the clean slab's, of -0.03 eV. I* had the program's warning on its electronic state: unconfirmed state.", "rev-vdW-DF2": -2.18, "r²SCAN+rVV10": -2.31, "optB88-vdW": -2.14, "RPBE": -2.34}, {"member": "γ-TiAl(110)", "note": "TiI4* is taken as it lands from the gas, with no full bond from its Ti to the slab. A form with one may be much lower, and may be the one in which it lands on another face. TiI4* has a moment, but r²SCAN+rVV10 would make the whole slab a magnet. So that method ran without spin, and its energy includes rev-vdW-DF2's change with spin, of -0.06 eV. TiI4* has a moment in RPBE that differs from rev-vdW-DF2's by over 2 μB, so that energy may include the slab's own magnetism. ", "rev-vdW-DF2": -1.47, "r²SCAN+rVV10": -1.61, "optB88-vdW": -1.33, "RPBE": -1.08}], "agreement": {"margin": 0.05, "all methods but RPBE": {"on_each_member's_sign": {"agree": 8, "disagree": 0}, "on_each_pair's_order": {"agree": 24, "disagree": 2, "too_close_to_tell": 2}}, "all methods": {"on_each_member's_sign": {"agree": 8, "disagree": 0}, "on_each_pair's_order": {"agree": 23, "disagree": 2, "too_close_to_tell": 3}}, "r²SCAN+rVV10 against rev-vdW-DF2": {"on_each_member's_sign": {"agree": 8, "disagree": 0}, "on_each_pair's_order": {"agree": 26, "disagree": 0, "too_close_to_tell": 2}, "mean_difference": -0.055, "mean_absolute_difference_as_percent_of_the_mean_size": 8.3, "mean_absolute_difference_in_changes_between_members_as_percent_of_their_mean_size": 10.0}, "optB88-vdW against rev-vdW-DF2": {"on_each_member's_sign": {"agree": 8, "disagree": 0}, "on_each_pair's_order": {"agree": 24, "disagree": 2, "too_close_to_tell": 2}, "mean_difference": 0.0487, "mean_absolute_difference_as_percent_of_the_mean_size": 8.2, "mean_absolute_difference_in_changes_between_members_as_percent_of_their_mean_size": 11.2}, "RPBE against rev-vdW-DF2": {"on_each_member's_sign": {"agree": 8, "disagree": 0}, "on_each_pair's_order": {"agree": 24, "disagree": 2, "too_close_to_tell": 2}, "mean_difference": 0.0375, "mean_absolute_difference_as_percent_of_the_mean_size": 24.7, "mean_absolute_difference_in_changes_between_members_as_percent_of_their_mean_size": 39.1}}}, {"quantity": "the barrier, as the rise from the reactants to the highest of them, the top and the products, in eV", "methods_and_checks": ["Plane-wave PAW DFT. rev-vdW-DF2 made the structures and vibrations, from starts that learned potentials proposed, and r²SCAN+rVV10, optB88-vdW and RPBE are single points on those structures. optB88-vdW is close kin to rev-vdW-DF2, so their agreement shows little, and RPBE has no dispersion, so it binds large fragments too weakly. A star marks what is adsorbed. Each fragment is alone in its cell on a clean face, where a film that grows is crowded and rough. Energies are electronic, with no zero-point energy unless they say so. Against 15 barriers of small molecules on Ru, Rh, Ir and NiAl, derived from measurements (three are those of functionals that match molecular beams, one of them RPBE), the mean absolute error was 0.41 eV (46% of the mean size) in rev-vdW-DF2, 0.50 (55%) in r²SCAN+rVV10, 0.35 (39%) in optB88-vdW and 0.16 (18%) in RPBE. On average rev-vdW-DF2 put the 7 from the gas 0.56 eV (77%) too low, the 5 splittings on the surface 0.29 eV (31%) too low and the 3 recombinations 0.28 eV (22%) too high. In rev-vdW-DF2, 29 differences between them of over 0.2 eV (0.87 on average) were 58% off, and 86% had the right sign. So rev-vdW-DF2 missed our pass mark (0.2 eV and 25%, with differences under 50% off and 85% right in sign). RPBE met it. Trends between faces are barely tested. No measured case had a halogen, a precursor or a large ligand, or was on Mo or a silicide. In all 26 whole reactions that were checked against tabulated enthalpies (of metal halides, carbonyls and RuO₄), all four methods put the way from the gaseous precursor to the film too far uphill, by a mean 1.6 to 1.9 eV a molecule (47% to 57% of the mean size). Their spread doesn't show this error, and how it's shared among the steps is unknown."], "members": [{"member": "Al₃Ti(110)", "note": "TiI4* has a moment in r²SCAN+rVV10 that differs from rev-vdW-DF2's by over 2 μB, so that energy may include the slab's own magnetism. The top has a moment in r²SCAN+rVV10 that differs from rev-vdW-DF2's by over 2 μB, so that energy may include the slab's own magnetism.", "rev-vdW-DF2": 0.09, "r²SCAN+rVV10": 0.04, "optB88-vdW": 0.08, "RPBE": 0.05}, {"member": "C49-TiSi₂(021)", "note": "TiI4* moves an atom of the slab by 1.38 Å, so it doesn't simply lie on the face as that was cut. On a rigid slab the saddle has no imaginary mode, so its lowest one is left out of the rates. The top moves an atom of the slab by 0.98 Å, so it doesn't simply lie on the face as that was cut. On PET-MAD the molecule broke as it landed in 37 of 112 tries, so it probably also has a faster way to split than this one.", "rev-vdW-DF2": 0.03, "r²SCAN+rVV10": 0.08, "optB88-vdW": 0.13, "RPBE": 0.06}, {"member": "C54-TiSi₂(111)", "note": "The saddle's mode hardly changes the reacting Ti–I distance, so it's mainly another motion, such as a turn, a slide or an approach to the slab. On a rigid slab the saddle has no imaginary mode, so its lowest one is left out of the rates.", "rev-vdW-DF2": 0.03, "r²SCAN+rVV10": 0.07, "optB88-vdW": 0.02, "RPBE": 0.08}, {"member": "C54-TiSi₂(131)", "note": "On a rigid slab the saddle has no imaginary mode, so its lowest one is left out of the rates. On PET-MAD the molecule broke as it landed in 40 of 112 tries, so it probably also has a faster way to split than this one.", "rev-vdW-DF2": 0.04, "r²SCAN+rVV10": 0.05, "optB88-vdW": 0.01, "RPBE": 0.0}, {"member": "TiN(100)", "note": "The reactants are still whole on both sides of this saddle, so it only changes how they're bound. TiI4* is taken as it lands from the gas, with no full bond from its Ti to the slab. A form with one may be much lower, and may be the one in which it lands on another face. ", "rev-vdW-DF2": 0.03, "r²SCAN+rVV10": 0.03, "optB88-vdW": 0.04, "RPBE": 0.19}, {"member": "TiSi(210)", "rev-vdW-DF2": 0.02, "r²SCAN+rVV10": 0.02, "optB88-vdW": 0.02, "RPBE": 0.02}, {"member": "Ti₅Si₃(0001)", "note": "On the lowest proposed path DFT found no saddle, and its start relaxed straight to the products. Further bonds part past its top. TiI4* has no spin in r²SCAN+rVV10, which would make the slab a stronger magnet. Its energy includes rev-vdW-DF2's change with spin less the clean slab's, of -0.01 eV. TiI4* had the program's warning on its electronic state: unconfirmed state. TiI3* has no spin in r²SCAN+rVV10, which would make the slab a stronger magnet. Its energy includes rev-vdW-DF2's change with spin less the clean slab's, of -0.06 eV. I* has no spin in r²SCAN+rVV10, which would make the slab a stronger magnet. Its energy includes rev-vdW-DF2's change with spin less the clean slab's, of -0.03 eV. I* had the program's warning on its electronic state: unconfirmed state. The top has no spin in r²SCAN+rVV10, which would make the slab a stronger magnet. Its energy includes rev-vdW-DF2's change with spin less the clean slab's, of -0.01 eV. The top had the program's warning on its electronic state: changed order, unconfirmed state. On PET-MAD the molecule broke as it landed in 92 of 112 tries, so it probably also has a faster way to split than this one.", "rev-vdW-DF2": 0.0, "r²SCAN+rVV10": 0.0, "optB88-vdW": 0.0, "RPBE": 0.0}, {"member": "γ-TiAl(110)", "note": "The reactants are still whole on both sides of this saddle, so it only changes how they're bound. TiI4* is taken as it lands from the gas, with no full bond from its Ti to the slab. A form with one may be much lower, and may be the one in which it lands on another face. TiI4* has a moment, but r²SCAN+rVV10 would make the whole slab a magnet. So that method ran without spin, and its energy includes rev-vdW-DF2's change with spin, of -0.06 eV. TiI4* has a moment in RPBE that differs from rev-vdW-DF2's by over 2 μB, so that energy may include the slab's own magnetism. The top has a moment, but r²SCAN+rVV10 would make the whole slab a magnet. So that method ran without spin, and its energy includes rev-vdW-DF2's change with spin, of -0.08 eV. The top has a moment in RPBE that differs from rev-vdW-DF2's by over 2 μB, so that energy may include the slab's own magnetism.", "rev-vdW-DF2": 0.13, "r²SCAN+rVV10": 0.11, "optB88-vdW": 0.17, "RPBE": 0.22}], "agreement": {"margin": 0.05, "all methods but RPBE": {"on_each_member's_sign": {"agree": 1, "disagree": 0, "too_close_to_tell": 7}, "on_each_pair's_order": {"agree": 4, "disagree": 0, "too_close_to_tell": 24}}, "all methods": {"on_each_member's_sign": {"agree": 1, "disagree": 0, "too_close_to_tell": 7}, "on_each_pair's_order": {"agree": 3, "disagree": 2, "too_close_to_tell": 23}}, "r²SCAN+rVV10 against rev-vdW-DF2": {"on_each_member's_sign": {"agree": 1, "disagree": 0, "too_close_to_tell": 7}, "on_each_pair's_order": {"agree": 4, "disagree": 0, "too_close_to_tell": 24}, "mean_difference": 0.00375, "mean_absolute_difference_as_percent_of_the_mean_size": null, "mean_absolute_difference_in_changes_between_members_as_percent_of_their_mean_size": null}, "optB88-vdW against rev-vdW-DF2": {"on_each_member's_sign": {"agree": 2, "disagree": 0, "too_close_to_tell": 6}, "on_each_pair's_order": {"agree": 8, "disagree": 0, "too_close_to_tell": 20}, "mean_difference": 0.0125, "mean_absolute_difference_as_percent_of_the_mean_size": null, "mean_absolute_difference_in_changes_between_members_as_percent_of_their_mean_size": null}, "RPBE against rev-vdW-DF2": {"on_each_member's_sign": {"agree": 1, "disagree": 0, "too_close_to_tell": 7}, "on_each_pair's_order": {"agree": 5, "disagree": 1, "too_close_to_tell": 22}, "mean_difference": 0.0312, "mean_absolute_difference_as_percent_of_the_mean_size": null, "mean_absolute_difference_in_changes_between_members_as_percent_of_their_mean_size": null}}}]}